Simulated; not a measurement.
{"formula": "Sc2Ag2Zn15", "space_group": "R-3m", "property": "Bader charges", "method": {"name": "r²SCAN, with Bader's analysis of the density", "program": "our DFT code", "known_error": "In our tests on over 100 crystals, our DFT code's and VASP's mean charges of an element differed by 0.01 e in the median, and by about 0.3 e at most, in perchlorates, where our DFT code's match a calculation with all the electrons."}, "notes": ["Sites are numbered by element in the order of the structure's list, and are given only where an element's atoms differ by 0.05 e or more.", "A Bader charge is not an oxidation state: in a salt it's usually smaller, and in an alloy it also counts how the atoms share the space.", "Our own script averages the atoms' charges, and gives any maximum of the density on a bond between two like atoms of a non-metal or metalloid to those atoms.", "Electrons between the atoms, as in an electride, count as an atom's unless the density has a maximum there."], "structure": {"cell": {"a": 8.834, "c": 12.862}, "sites": [["Sc", "6c", 0, 0, 0.3432], ["Ag", "6c", 0, 0, 0.1086], ["Zn", "9d", 0.5, 0, 0.5], ["Zn", "18f", 0.3035, 0, 0], ["Zn", "18h", 0.1604, 0.8396, 0.4866]], "relaxed_in": "r²SCAN", "starting_structure": "a calculated one from the Alexandria database"}, "values": {"mean_charges_e": {"Sc": 1.55, "Ag": -0.41, "Zn": -0.15}, "charges_of_unlike_sites_e": {"Zn1": -0.05, "Zn2": -0.16, "Zn3": -0.2}, "mean_basin_volumes_Å3": {"Sc": 12.9, "Ag": 18.8, "Zn": 15.1}}, "ground_state": {"method": "r²SCAN", "program": "our DFT code", "energy_above_hull_meV_per_atom": 4, "magnetic_order": "none"}, "run_times": {"this_property": ["Our DFT code, r²SCAN single point with Bader charges (19 atoms, 400 k-points): 25 s on 16 vCPUs (AMD EPYC)."]}}